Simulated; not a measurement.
{"property": "binding of a point defect to a dislocation", "host": "GaP", "host_structure": "zinc-blende", "dislocation": "90° Shockley partial", "burgers_vector": "1/6⟨112⟩, 2.23 Å long", "line": "⟨110⟩", "glide_plane": "{111}", "core": "P core", "form": "glide set, with the double-period reconstruction", "defect": "O in place of P", "series": ["Substitutes for P, and its vacancy, at the 90° Shockley partial (P core; double period) in GaP, by defect", "O in place of P at the dislocations of GaP, by dislocation"], "definition": "The defect's energy in the perfect crystal less that at its best place found at the core, each over the same cell without it, so that a positive value means attraction. The defect is defined by the atoms added and removed, and may take any shape. The main value has the Fermi level at the middle of each method's own gap, and on each side the charge that HSE06 makes stable there, among those found. The cores' own bands keep their filling.", "cell": "A periodic cell of 576 atoms, 15.4 Å long along the line, has two straight dislocations of opposite sign, joined by a ribbon of intrinsic stacking fault. Each lies 19 Å from the nearest other, and the cell was strained to cancel its mean stress, except along the line. The two cores are chemically unlike, and can carry opposite charges, which shifts each one's electrostatic potential. One dislocation takes the defect.", "method": "Plane-wave PAW DFT in our DFT code, at 0 K, with no vibrations or spin–orbit coupling. Every run has a cutoff of 330 eV (the middle of its fade, and below the program's default for many elements) and Gaussian smearing of 0.01 eV. r²SCAN relaxed the structures, at its own lattice. The values in HSE06 and a dielectric-dependent r²SCAN hybrid (10.7% exact exchange, which is 1/ε∞ in r²SCAN) are single points on those. Each supercell's energy follows our DFT code's search for lower electronic states, magnetic ones included. The reference is a perfect supercell of 576 atoms with the same length along the line. Forces are under 0.02 eV/Å, at the k-point (¼, ¼, ¼). Charged cells have Kumagai and Oba's correction, with r²SCAN's static permittivity (a mean of 11.4), and the two cells are aligned by the potential at the atoms farthest from the cores. A charge counts only where our own test finds its carriers bound to the defect, and not spread through the cell or along a core. A carrier that only a hybrid's own relaxation would trap is missed.", "search": "At the core the learned potential PET-MAD made 64 relaxations, from unlike sites and from random leaps. At each charge of the main search another learned potential relaxed 44 starts. DFT relaxed 24 structures: the lowest of those and some sites picked for their strain or bonding, and at other charges its own lowest and some with a bond opened. The perfect crystal was searched likewise, with 14 in DFT.", "known_errors": "This kind of calculation missed its small check against measurements. In Si, r²SCAN binds neutral O 44% and neutral B 90% more strongly than measured, and neutral Au 53% more weakly, though measurements average over sites. A weaker check of sites, mostly against images of nitride alloys, passed with 9 of 10: in eight cases in GaN, AlN and diamond (four from one experiment) r²SCAN puts the solute on the observed side of the core, as its size alone would, and in GaN it picks the dislocation that gathers more Al, but not the one that gathers more Mg. Binding energies in other hosts, and the charge levels, are unchecked. In 15 repeats, a cell with 1.8 times the atoms changed r²SCAN's binding by 0.025 eV (3%) on average, and by up to 0.08 eV (20%) for a charged dopant in GaAs. In 5, a longer line changed it by 0.016 eV (1%) on average. In 29 random cases, two searches from different seeds, one twice as wide and neither with exchanges of atoms, gave main values within 0.05 eV in 25. For a vacancy and an interstitial in SiC they differed by 0.6 and 0.7 eV (19 and 66%). In 6 cases the energy at some charge differed by over 0.1 eV, so the other charges and the levels are less sure. On 67 bindings in 14 semiconductors, r²SCAN in VASP differed by 0.024 eV (2%) on average, and at most by 0.18 eV (43%), for Cu in InP. That leaves out five in which VASP ended in another spin state, and those in which it gave no value. In 58 tests of r²SCAN, PBEsol and RPBE on small cells, these settings gave forces within 0.5% of those at 600 eV with the default cores.", "doubts": ["A charged defect's binding here includes the electrostatic potential of a charged line, which depends on the distance to the other core, and in a real crystal on its screening.", "Some of these results are doubtful; see the notes after them."], "charge": {"at_the_core": -1, "in_the_perfect_crystal": 1}, "binding_energy_eV": {"r²SCAN": 2.44, "HSE06": 2.24, "dielectric-dependent r²SCAN hybrid": 2.43}, "agreement": "All find attraction. They span 0.20 eV, or 8% of their mean size.", "by_charge": {"+1": {"r²SCAN at the core": "3 Ga at 1.96–2.01 Å, 0.0 μB", "r²SCAN in the perfect crystal": "3 Ga at 2.02 Å, 0.0 μB", "binding_eV": {"r²SCAN": 0.63, "HSE06": 0.62}}, "0": {"r²SCAN at the core": "3 Ga at 1.93–1.96 Å, 1.0 μB, and metastable, as freeing carriers to a band gains 0.79 eV", "r²SCAN in the perfect crystal": "3 Ga at 1.99 Å, 1.0 μB"}, "−1": {"r²SCAN at the core": "3 Ga at 1.92–1.98 Å, 0.0 μB", "r²SCAN in the perfect crystal": "3 Ga at 1.91–2.09 Å, 0.0 μB", "binding_eV": {"r²SCAN": 2.84, "HSE06": 2.86}}, "−2": {"r²SCAN at the core": "3 Ga at 1.94–2.01 Å, 1.0 μB, but not stable while the clean core is neutral, so the core itself may hold these carriers", "r²SCAN in the perfect crystal": "not calculated"}, "−3": {"r²SCAN at the core": "3 Ga at 1.93–1.99 Å, 0.0 μB, but not stable while the clean core is neutral, so the core itself may hold these carriers", "r²SCAN in the perfect crystal": "leaves electrons in a band"}}, "charge_levels": {"about": "Transitions between the charges that count, in eV above the perfect crystal's valence edge, so with no shallow, hydrogen-like ones. HSE06 has only the charges that r²SCAN makes stable, or nearly so, in or near its gap, at the core or in the crystal. The core's are given only within the window in which the clean core stays neutral, as judged by the clean array's bands and by opening a bond to trap two carriers. Here it's narrowed by a deeper trap, which separate runs found by relaxing a guest's charged form without the guest.", "r²SCAN": {"crystal's_gap": 1.85, "in_the_perfect_crystal": {"+1/0": 1.05, "0/−1": 1.2}, "window": [0.45, 0.92], "at_the_core": "none found", "binding_eV_with_the_Fermi_level_at_the_window's_ends": [1.49, 2.43]}, "HSE06": {"crystal's_gap": 2.23, "in_the_perfect_crystal": {"+1/0": 1.39, "0/−1": 1.48}, "window": [0.52, 1.25], "at_the_core": "none found", "binding_eV_with_the_Fermi_level_at_the_window's_ends": [1.04, 2.5]}}, "by_place": {"about": "r²SCAN's binding at each unlike place that it relaxed, with the charge +1 there and in the perfect crystal. It leaves out 4 where the defect didn't hold that charge or the other dislocation changed, which may be lower.", "columns": ["x from the core's middle (Å)", "y", "the clean site's volume (% over the crystal's)", "nearest atoms", "binding (eV)"], "rows": [[-2.0, -3.6, -6.4, "3 Ga at 1.96–2.01 Å", 0.63], [-9.2, 9.2, 0.2, "3 Ga at 2.02 Å", -0.02, "between the dislocations"], [0.6, 2.8, 6.7, "3 Ga at 1.95–2.07 Å", -0.16]]}, "structures_in_r²SCAN": {"about": "Of the main states. Atoms are given in Å from the guest, with z along the line, and at the core y normal to {111}. The crystal's nearest neighbours are 2.36 Å apart. A Löwdin charge depends on its basis, and suits only a comparison of the two places.", "clean_core": {"period_ang": 7.71, "in_7.71_ang_of_line": {"rings_of_3_4_5_or_7_atoms": {"5": 4, "7": 8}, "atoms_without_their_four_usual_neighbours": {"P bonded to 3 Ga and 1 P": 4}}, "shortest_and_longest_bonds_ang": {"Ga–P": [2.29, 2.49], "P–P": [2.25, 2.25]}, "least_and_greatest_bond_angle_deg": [93, 133]}, "at_the_core": {"ang_from_the_core's_middle": 0.5, "side": "level with its middle", "clean_site's_Voronoi_volume_percent_over_the_crystal's": -1.4, "clean_site's_neighbours": {"Ga": 3, "P": 1}, "electron's_potential_energy_at_the_clean_site_over_the_far_atoms'_eV": -1.02, "nearest_atoms": "3 Ga at 1.92–1.98 Å", "ang_off_its_site": 0.96, "host_atoms_that_moved_over_0.3_bonds": 1, "Lowdin_charge_e": -0.69, "moment_added_to_the_cell_muB": 0.0, "charge_correction_eV": 0.06, "atoms": ["O 0.00 0.00 0.00", "Ga 0.53 0.95 -1.58", "Ga -0.07 -1.95 0.02", "Ga -0.14 0.86 1.79", "P -2.62 0.23 1.76", "P 2.52 0.30 1.93", "P -0.78 0.08 -3.28", "P 2.76 0.27 -1.94", "P 0.88 -2.80 2.00", "P 0.96 -2.92 -1.86", "P -2.21 -2.88 -0.10", "P -2.81 0.11 -2.32", "P 0.00 3.28 1.89", "Ga -3.65 1.06 -0.17", "P 0.06 3.33 -1.85", "Ga 3.74 1.10 0.04", "Ga 3.06 -2.01 1.92", "Ga 3.11 -2.08 -1.95", "Ga -3.20 -2.08 1.84"]}, "in_the_perfect_crystal": {"nearest_atoms": "3 Ga at 2.02 Å", "ang_off_its_site": 0.4, "host_atoms_that_moved_over_0.3_bonds": 0, "Lowdin_charge_e": -0.67, "moment_added_to_the_cell_muB": 0.0, "charge_correction_eV": 0.07, "atoms": ["O 0.00 0.00 0.00", "Ga -1.12 0.79 1.47", "Ga -0.14 -2.00 -0.23", "Ga 1.84 0.80 -0.23", "Ga -1.48 1.05 -2.58", "P -0.15 0.11 3.52", "P 0.94 -2.98 1.63", "P 3.13 0.11 1.63", "P -1.26 3.19 1.54", "P -3.42 0.12 1.54", "P 0.90 -2.92 -2.19", "P 3.05 0.12 -2.19", "P 1.97 3.19 -0.32", "P -2.35 -2.92 -0.32", "Ga -0.17 -2.24 3.57", "Ga 3.17 -2.24 1.64", "Ga 2.06 0.91 3.57", "P -1.30 3.32 -2.26", "P -3.56 0.12 -2.26", "P -0.17 0.12 -4.22"]}}, "notes_on_the_results": {"doubts": ["In r²SCAN the clean cell would itself take up charge at that Fermi level, so the neutral line isn't the true reference there."]}, "run_times": ["r²SCAN relaxation of the host alone in the dipole's cell, with a search for lower electronic states, in our DFT code (576 atoms): 44 s on one H200.", "a search of a defect's sites and shapes, with the learned potential PET-MAD, 2 runs (576 atoms): 287 to 294 s each on 16 vCPUs (AMD EPYC).", "r²SCAN relaxation of the defect in the dipole's cell, with a search for lower electronic states, in our DFT code, 24 runs (576 atoms): 42 to 214 s each on one H100.", "relaxations with a learned potential, and not DFT, 9 runs (576 atoms): 4 to 12 s each on one shared H100.", "r²SCAN relaxation of the host after the guest has left, in the dipole's cell, with a search for lower electronic states, in our DFT code, 5 runs (576 atoms): 63 to 72 s each on one H100.", "HSE06 single point of the defect in the dipole's cell, with a search for lower electronic states, in our DFT code, 4 runs (576 atoms): 97 to 100 s each on one H100.", "HSE06 single point of the host alone in the dipole's cell, with a search for lower electronic states, in our DFT code (576 atoms): 79 s on one H200.", "r²SCAN relaxation of carriers that the clean core traps, in the dipole's cell, with a search for lower electronic states, in our DFT code, 2 runs (576 atoms): 50 to 233 s each on one H100.", "HSE06 single point of carriers that the clean core traps, in the dipole's cell, with a search for lower electronic states, in our DFT code (576 atoms): 93 s on one H100.", "dielectric-dependent r²SCAN hybrid single point of the defect in the dipole's cell, with a search for lower electronic states, in our DFT code (576 atoms): 124 s on one H100.", "dielectric-dependent r²SCAN hybrid single point of the host alone in the dipole's cell, with a search for lower electronic states, in our DFT code (576 atoms): 105 s on one H200.", "r²SCAN relaxation of the host alone in the perfect supercell, with a search for lower electronic states, in our DFT code (576 atoms): 35 s on one H200.", "r²SCAN relaxation of the defect in the perfect supercell, with a search for lower electronic states, in our DFT code, 14 runs (576 atoms): 41 to 104 s each on one H100.", "HSE06 single point of the defect in the perfect supercell, with a search for lower electronic states, in our DFT code, 3 runs (576 atoms): 100 to 103 s each on one H100.", "HSE06 single point of the host alone in the perfect supercell, with a search for lower electronic states, in our DFT code (576 atoms): 79 s on one H200.", "dielectric-dependent r²SCAN hybrid single point of the defect in the perfect supercell, with a search for lower electronic states, in our DFT code (576 atoms): 123 s on one H100.", "dielectric-dependent r²SCAN hybrid single point of the host alone in the perfect supercell, with a search for lower electronic states, in our DFT code (576 atoms): 112 s on one H200."]}